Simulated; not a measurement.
{"formula": "Sc3InS6", "space_group": "R3", "property": "infrared spectrum", "method": {"name": "r²SCAN, from the harmonic vibrations at Γ and the Born charges", "program": "dft", "known_error": "In our tests of r²SCAN on 200 measured infrared and Raman lines of 41 crystals, half of the frequencies were within 1.6% and nine in ten within 7%, soft ones worst, but no intensity was compared with a measurement."}, "notes": ["By symmetry, the optical modes are 9A + 9E, seen in both Raman and infrared spectra.", "Only a few kinds of bond are examined in naming a mode's motion, so it may also stretch others.", "The lines are at their harmonic, transverse frequencies. Stability away from Γ wasn't calculated. Intensities are areas, averaged over directions and for a mole of the formula as it's written. A relative one has the largest as 100. Brackets give the direction of the field that is absorbed. Only the main shares of the kinetic energy are given.", "The remaining notes are on the crystal's structure and ground state.", "The gap in r²SCAN is typically 20 to 30% too narrow, by our tests."], "values": {"infrared_active_lines": 18, "strongest_line_cm-1": 265, "its_intensity_km_per_mol": 2766, "total_intensity_km_per_mol": 8478, "highest_polar_longitudinal_frequency_cm-1": 392, "lines": [{"frequency_cm-1": 91, "symmetry": "A (∥ c)", "relative_intensity": 3, "raman_active": true, "kinetic_energy": "In 57%, Sc 23%, S 21%"}, {"frequency_cm-1": 112, "symmetry": "E (⊥ c)", "relative_intensity": 3, "raman_active": true, "kinetic_energy": "In 58%, Sc 28%"}, {"frequency_cm-1": 140, "symmetry": "A (∥ c)", "relative_intensity": 0, "raman_active": true, "kinetic_energy": "Sc 66%, S 28%"}, {"frequency_cm-1": 140, "symmetry": "E (⊥ c)", "relative_intensity": 6, "raman_active": true, "kinetic_energy": "S 83%, Sc 16%"}, {"frequency_cm-1": 157, "symmetry": "E (⊥ c)", "relative_intensity": 8, "raman_active": true, "kinetic_energy": "Sc 50%, S 48%"}, {"frequency_cm-1": 167, "symmetry": "A (∥ c)", "relative_intensity": 26, "raman_active": true, "kinetic_energy": "S 70%, Sc 28%"}, {"frequency_cm-1": 185, "symmetry": "E (⊥ c)", "relative_intensity": 13, "raman_active": true, "kinetic_energy": "S 74%, Sc 24%"}, {"frequency_cm-1": 214, "symmetry": "A (∥ c)", "relative_intensity": 3, "raman_active": true, "kinetic_energy": "S 73%, Sc 24%"}, {"frequency_cm-1": 234, "symmetry": "E (⊥ c)", "relative_intensity": 15, "raman_active": true, "kinetic_energy": "S 72%, Sc 25%", "motion": "stretches Sc–S"}, {"frequency_cm-1": 253, "symmetry": "E (⊥ c)", "relative_intensity": 29, "raman_active": true, "kinetic_energy": "Sc 51%, S 43%"}, {"frequency_cm-1": 256, "symmetry": "A (∥ c)", "relative_intensity": 46, "raman_active": true, "kinetic_energy": "S 73%, Sc 24%", "motion": "stretches Sc–S"}, {"frequency_cm-1": 265, "symmetry": "E (⊥ c)", "relative_intensity": 100, "raman_active": true, "kinetic_energy": "S 51%, Sc 49%", "motion": "stretches Sc–S"}, {"frequency_cm-1": 279, "symmetry": "A (∥ c)", "relative_intensity": 24, "raman_active": true, "kinetic_energy": "S 53%, Sc 45%", "motion": "stretches Sc–S"}, {"frequency_cm-1": 285, "symmetry": "E (⊥ c)", "relative_intensity": 26, "raman_active": true, "kinetic_energy": "S 85%", "motion": "stretches Sc–S"}, {"frequency_cm-1": 295, "symmetry": "A (∥ c)", "relative_intensity": 0, "raman_active": true, "kinetic_energy": "S 61%, Sc 38%", "motion": "stretches Sc–S"}, {"frequency_cm-1": 319, "symmetry": "A (∥ c)", "relative_intensity": 2, "raman_active": true, "kinetic_energy": "S 78%, Sc 22%", "motion": "stretches Sc–S"}, {"frequency_cm-1": 324, "symmetry": "E (⊥ c)", "relative_intensity": 4, "raman_active": true, "kinetic_energy": "S 87%", "motion": "stretches Sc–S"}, {"frequency_cm-1": 347, "symmetry": "A (∥ c)", "relative_intensity": 0, "raman_active": true, "kinetic_energy": "S 100%", "motion": "stretches Sc–S"}]}, "structure": {"cell": {"a": 6.495, "c": 17.626}, "sites": [["Sc", "3a", 0, 0, 0], ["Sc", "3a", 0, 0, 0.1958], ["Sc", "3a", 0, 0, 0.5049], ["In", "3a", 0, 0, 0.7017], ["S", "9b", 0.0015, 0.69, 0.5972], ["S", "9b", 0.0107, 0.3102, 0.0975]], "relaxed_in": "r²SCAN", "starting_structure": "a calculated one from the Alexandria database"}, "ground_state": {"method": "r²SCAN", "program": "dft", "energy_above_hull_meV_per_atom": 45, "magnetic_order": "none"}, "notes_on_the_results": {"notes": ["The Born charges, as means over directions and each element's atoms, are 4.21 for Sc, 3.91 for In and −2.76 for S. A line's dipole needn't follow from the mean Born charges, since their principal values run from −3.89 to −1.52 for S."]}, "run_times": {"this_property": ["r²SCAN DFPT Γ-point phonons, permittivity and Born charges with their ground state (10 atoms, 81 k-points, further k-points of its own for the field's response): 5 s on one H100 GPU."]}}